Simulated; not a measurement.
{"formula": "CaAg2Al2", "space_group": "P4/nmm", "property": "relaxed structure and formation energy", "method": {"name": "r²SCAN", "program": "dft", "known_error": "On alloys and other crystals with few anions or none in our tests, it missed measured formation enthalpies by 0.05 eV per atom and volumes by 1.5% on average. Its competing phases and elements may have used any of our builds. Put on one zero, their energies agreed within 0.13 meV per atom in nine of ten, but about one magnetic run in fifty ended in another state."}, "notes": ["A learned potential took the relaxation's first steps, and DFT finished it. No distortion of lower symmetry was looked for, except any that an order of spins or orbitals brings, so the crystal may be unstable against one.", "The hull is built from a list of measured and predicted phases of these elements, in the same method. Most of those were relaxed by a learned potential and then loosely by DFT, which in a few left the potential's cell as it was.", "In our tests the cohesive energies of 22 transition metals missed by 0.4 eV per atom on average, and a compound carries its elements' errors in proportion.", "The states at the Fermi level are averaged over about 0.1 eV.", "A label such as Ag1 counts that element's sites, in the structure's order.", "The formation energy is relative to fcc Ca, fcc Ag and fcc Al.", "Our list of phases has no other structure of this formula, so none was compared."], "structure": {"origin_choice": 2, "cell": {"a": 4.328, "c": 11.015}, "sites": [["Ca", "2c", 0.25, 0.25, 0.2514], ["Ag", "2a", 0.75, 0.25, 0], ["Ag", "2c", 0.25, 0.25, 0.6361], ["Al", "2b", 0.75, 0.25, 0.5], ["Al", "2c", 0.25, 0.25, 0.8677]], "relaxed_in": "r²SCAN", "before_relaxation": {"source": "a calculated one from the Alexandria database", "space_group": "P4/nmm", "origin_choice": 2, "cell": {"a": 4.255, "c": 11.583}, "sites": [["Ca", "2c", 0.25, 0.25, 0.2529], ["Ag", "2a", 0.75, 0.25, 0], ["Ag", "2c", 0.25, 0.25, 0.64], ["Al", "2b", 0.75, 0.25, 0.5], ["Al", "2c", 0.25, 0.25, 0.8629]]}}, "values": {"formation_energy_eV_per_atom": -0.247, "energy_above_hull_meV_per_atom": 53, "cohesive_energy_eV_per_atom": 3.25, "band_gap_eV": 0.0, "states_at_fermi_level_per_eV_per_atom": 0.44, "unenhanced_sommerfeld_coefficient_mJ_per_K2_per_mol_of_atoms": 1.05, "density_g_per_cm3": 4.99, "volume_Å3_per_atom": 20.63, "magnetic_order": "none", "dimensions_of_bonding": 3, "is_polar": false, "nearest_neighbours_Å": {"Ag–Al": 2.55, "Ca–Ag": 3.3}, "neighbours": {"Ca": "8 Ag (4 at 3.30 and 4 at 3.51 Å) and 8 Al (4 at 3.33 and 4 at 3.49 Å)", "Ag1": "4 Al at 2.61 Å, 4 Ag at 3.06 Å and 4 Ca at 3.51 Å [distorted cuboctahedron]", "Ag2": "5 Al (1 at 2.55 and 4 at 2.63 Å) and 4 Ca at 3.30 Å", "Al1": "4 Ag at 2.63 Å, 4 Al at 3.06 Å and 4 Ca at 3.49 Å [distorted cuboctahedron]", "Al2": "5 Ag (1 at 2.55 and 4 at 2.61 Å) and 4 Ca at 3.33 Å"}, "lowest_mixture_of_other_formulas": [{"formula": "CaAg2Al3", "space_group": "P6/mmm", "share_of_atoms": 0.6, "formation_energy_eV_per_atom": -0.302, "structure_is_from": "Alexandria"}, {"formula": "Ca2Ag3Al", "space_group": "P6_3/mmc", "share_of_atoms": 0.2, "formation_energy_eV_per_atom": -0.317, "structure_is_from": "Alexandria"}, {"formula": "CaAg3Al2", "space_group": "Cmmm", "share_of_atoms": 0.2, "formation_energy_eV_per_atom": -0.275, "structure_is_by_analogy": true}], "energy_above_that_mixture_meV_per_atom": 53}, "notes_on_the_results": {"notes": ["No lower state came from starting with parallel spins."]}, "run_times": {"relaxation_and_ground_state": ["The learned potential PET-MAD, first guess at the structure, which DFT may not use (10 atoms): 10 s on 4 vCPUs (AMD EPYC).", "r²SCAN single point, 5 runs (10 atoms): from 8 s (144 k-points, light settings) to 16 s (50 k-points, spin-polarised) on 4 vCPUs (AMD EPYC), summing to 65 s.", "r²SCAN relaxation, 2 runs (10 atoms): 11 s (384 k-points, 6 steps) and 12 s (196 k-points, 7 steps) on 16 vCPUs (AMD EPYC).", "r²SCAN single point with band energies (10 atoms, 256 k-points, bands at 121 k-points): 9 s on 16 vCPUs (AMD EPYC).", "Together these used 14 vCPU-minutes."]}}